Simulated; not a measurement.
{"material": "amorphous Pr₂Zr₂O₇ on GaN", "family": "amorphous insulators on GaN and silicon carbide", "design": {"channel": "GaN", "host": "Zr", "guest": "Pr", "share": 0.5, "nitrogen": 0}, "what": "one periodic stack of amorphous Pr₂Zr₂O₇ and GaN(0001), with two interfaces", "formula": "Ga120Pr18Zr18H18N120O72", "method": "Quenched from the melt with the learned potential PET-MAD, and partly relaxed in r²SCAN (our DFT code) with the channel's inner planes held. The barriers use this stack's line-up, HSE06 edges for the channel, and dielectric-dependent PBE0 edges for the vibrating glass. The channel is two mirrored halves, whose backs are capped with hydrogen and face each other across a gap.", "check_against_measurements": {"summary": "Barriers for holes were compared with 18 photoemission values from three groups, mostly of simple oxides on GaN. A change of insulator within one group's values was 0.63 eV off, against 1.03 eV for predicting no change, but among the metal oxides alone it was hardly better than predicting no change. Barriers for electrons failed the same check (1.6 eV off, no better than no change), and oxynitrides, the interface's own dipole and the other properties are unchecked.", "properties": {"barrier for holes": {"bar": "missed, with an error in a change of 0.63 eV, where 0.5 was allowed and predicting no change gives 1.03", "least_change_taken_as_resolved": "0.65 eV"}}, "failed": {"barrier for electrons": "an error in a change of 1.63 eV, against a bar of 0.50 and 1.60 for predicting no change"}}, "known_limit": "Against 12 measured cases on GaN and SiC, ten of this method's conduction edges were within about 0.8 eV, as often high as low. MgO's was about 3 eV too low, and that of an oxide of Al and Ti 1.5 eV too high. So a change in the barrier for electrons between insulators was no better than predicting none. Where our DFT code holds a lanthanide's 4f shell in the core, it uses pslibrary's PAW files with an added f projector. That projector was set by agreement with VASP, so a repeat in VASP isn't wholly independent.", "caveats": ["The learned potential treated Pr as La. DFT has Pr with its 4f shell in the core, so the edges leave out any 4f levels.", "By our own rule, a cell is partly crystallised if its cations' strongest Bragg peak is over half a perfect crystal's. Glassy ones have 0.15 to 0.4 of it, and some lie between.", "The hybrid's gaps of these glasses can miss those of real films by about 2 eV either way. Silica's is 9.9 eV against a measured 8.9 (Afanas'ev and Stesmans, 2000), and MgO's barriers on GaN are 2.3 eV for holes and 0.1 for electrons, against a measured 1.2 and 2.8 (Supardan and colleagues, 2019)."], "against_photoemission": "This very pair wasn't compared. In the check's ZrO₂ on GaN, the insulator's conduction edge over the channel's valence edge is 0.32 eV below one group's measured value, and the barrier for holes is 0.75 eV above one group's measured value. This design may miss by another amount.", "quench_ps": 13.8, "partly_crystallised": false, "strongest_bragg_peak_of_the_cations": 0.357, "barriers_ev": {"electrons": 1.727, "holes": 0.671}, "r2scan_gap_at_one_k_point_ev": 2.4, "largest_force_left_ev_angstrom": 0.154, "structure_from_learned_potential": {"lattice_angstrom": [[9.567, 5.524, 0.0], [-9.567, 5.524, 0.0], [0.0, 0.0, 45.617]], "sites_fractional": [["Ga", 0.9956, 0.501, 0.6153], ["Ga", 0.164, 0.8405, 0.6146], ["Ga", 0.9928, 0.9967, 0.6104], ["Ga", 0.1678, 0.3429, 0.6121], ["Ga", 0.3328, 0.6717, 0.6151], ["Ga", 0.3234, 0.1722, 0.6159], ["Ga", 0.4984, 0.5034, 0.6171], ["Ga", 0.6621, 0.8348, 0.6152], ["Ga", 0.4978, 0.0059, 0.6151], ["Ga", 0.664, 0.3337, 0.6167], ["Ga", 0.829, 0.667, 0.6145], ["Ga", 0.8436, 0.167, 0.6151], ["N", 0.1644, 0.6708, 0.6021], ["N", 0.3307, 0.0074, 0.6017], ["N", 0.1595, 0.1696, 0.5997], ["N", 0.3369, 0.5084, 0.6008], ["N", 0.4957, 0.8379, 0.601], ["N", 0.4966, 0.3344, 0.6026], ["N", 0.663, 0.6682, 0.6014], ["N", 0.8267, 0.9977, 0.5995], ["N", 0.6717, 0.1695, 0.603], ["N", 0.829, 0.4998, 0.6015], ["N", 0.9963, 0.831, 0.5996], ["N", 0.9994, 0.339, 0.6001], ["Ga", 0.1665, 0.667, 0.5585], ["Ga", 0.3332, 0.0011, 0.5584], ["Ga", 0.1667, 0.1673, 0.5573], ["Ga", 0.335, 0.5019, 0.558], ["Ga", 0.4994, 0.8339, 0.5582], ["Ga", 0.4998, 0.3337, 0.559], ["Ga", 0.6659, 0.6668, 0.5585], ["Ga", 0.8315, 0.9996, 0.5572], ["Ga", 0.6677, 0.1673, 0.559], ["Ga", 0.8326, 0.4996, 0.5584], ["Ga", 0.9995, 0.832, 0.5572], ["Ga", 0.9995, 0.334, 0.5576], ["N", 0.0, 0.5, 0.5441], ["N", 0.1667, 0.8333, 0.5441], ["N", 0.0, 0.0, 0.5441], ["N", 0.1667, 0.3333, 0.5441], ["N", 0.3333, 0.6667, 0.5441], ["N", 0.3333, 0.1667, 0.5441], ["N", 0.5, 0.5, 0.5441], ["N", 0.6667, 0.8333, 0.5441], ["N", 0.5, 0.0, 0.5441], ["N", 0.6667, 0.3333, 0.5441], ["N", 0.8333, 0.6667, 0.5441], ["N", 0.8333, 0.1667, 0.5441], ["Ga", 0.0, 0.5, 0.5012], ["Ga", 0.1667, 0.8333, 0.5012], ["Ga", 0.0, 0.0, 0.5012], ["Ga", 0.1667, 0.3333, 0.5012], ["Ga", 0.3333, 0.6667, 0.5012], ["Ga", 0.3333, 0.1667, 0.5012], ["Ga", 0.5, 0.5, 0.5012], ["Ga", 0.6667, 0.8333, 0.5012], ["Ga", 0.5, 0.0, 0.5012], ["Ga", 0.6667, 0.3333, 0.5012], ["Ga", 0.8333, 0.6667, 0.5012], ["Ga", 0.8333, 0.1667, 0.5012], ["N", 0.1667, 0.6667, 0.4872], ["N", 0.3333, 1.0, 0.4872], ["N", 0.1667, 0.1667, 0.4872], ["N", 0.3333, 0.5, 0.4872], ["N", 0.5, 0.8333, 0.4872], ["N", 0.5, 0.3333, 0.4872], ["N", 0.6667, 0.6667, 0.4872], ["N", 0.8333, 1.0, 0.4872], ["N", 0.6667, 0.1667, 0.4872], ["N", 0.8333, 0.5, 0.4872], ["N", 0.0, 0.8333, 0.4872], ["N", 1.0, 0.3333, 0.4872], ["Ga", 0.1667, 0.6667, 0.4443], ["Ga", 0.3333, 1.0, 0.4443], ["Ga", 0.1667, 0.1667, 0.4443], ["Ga", 0.3333, 0.5, 0.4443], ["Ga", 0.5, 0.8333, 0.4443], ["Ga", 0.5, 0.3333, 0.4443], ["Ga", 0.6667, 0.6667, 0.4443], ["Ga", 0.8333, 1.0, 0.4443], ["Ga", 0.6667, 0.1667, 0.4443], ["Ga", 0.8333, 0.5, 0.4443], ["Ga", 0.0, 0.8333, 0.4443], ["Ga", 1.0, 0.3333, 0.4443], ["N", 0.0, 0.5, 0.4302], ["N", 0.1667, 0.8333, 0.4302], ["N", 0.0, 0.0, 0.4302], ["N", 0.1667, 0.3333, 0.4302], ["N", 0.3333, 0.6667, 0.4302], ["N", 0.3333, 0.1667, 0.4302], ["N", 0.5, 0.5, 0.4302], ["N", 0.6667, 0.8333, 0.4302], ["N", 0.5, 0.0, 0.4302], ["N", 0.6667, 0.3333, 0.4302], ["N", 0.8333, 0.6667, 0.4302], ["N", 0.8333, 0.1667, 0.4302], ["Ga", 0.0, 0.5, 0.3873], ["Ga", 0.1667, 0.8333, 0.3873], ["Ga", 0.0, 0.0, 0.3873], ["Ga", 0.1667, 0.3333, 0.3873], ["Ga", 0.3333, 0.6667, 0.3873], ["Ga", 0.3333, 0.1667, 0.3873], ["Ga", 0.5, 0.5, 0.3873], ["Ga", 0.6667, 0.8333, 0.3873], ["Ga", 0.5, 0.0, 0.3873], ["Ga", 0.6667, 0.3333, 0.3873], ["Ga", 0.8333, 0.6667, 0.3873], ["Ga", 0.8333, 0.1667, 0.3873], ["N", 0.1667, 0.6667, 0.3733], ["N", 0.3333, 1.0, 0.3733], ["N", 0.1667, 0.1667, 0.3733], ["N", 0.3333, 0.5, 0.3733], ["N", 0.5, 0.8333, 0.3733], ["N", 0.5, 0.3333, 0.3733], ["N", 0.6667, 0.6667, 0.3733], ["N", 0.8333, 1.0, 0.3733], ["N", 0.6667, 0.1667, 0.3733], ["N", 0.8333, 0.5, 0.3733], ["N", 0.0, 0.8333, 0.3733], ["N", 1.0, 0.3333, 0.3733], ["H", 0.3333, 1.0, 0.3509], ["H", 0.1667, 0.1667, 0.3509], ["H", 0.3333, 0.5, 0.3509], ["H", 0.5, 0.8333, 0.3509], ["H", 0.6667, 0.6667, 0.3509], ["H", 0.6667, 0.1667, 0.3509], ["H", 0.8333, 0.5, 0.3509], ["H", 0.0, 0.8333, 0.3509], ["H", 1.0, 0.3333, 0.3509], ["Ga", 0.0075, 0.4979, 0.002], ["Ga", 0.1661, 0.8264, 0.9972], ["Ga", 0.0014, 0.9912, 0.9981], ["Ga", 0.1646, 0.3296, 0.009], ["Ga", 0.3386, 0.6675, 0.0011], ["Ga", 0.3367, 0.1636, 0.9977], ["Ga", 0.4985, 0.4963, 0.0014], ["Ga", 0.6734, 0.832, 0.0011], ["Ga", 0.5018, 0.9955, 0.998], ["Ga", 0.6686, 0.3326, 0.9993], ["Ga", 0.8346, 0.6635, 0.0004], ["Ga", 0.8362, 0.1586, 0.0021], ["N", 0.1715, 0.667, 0.0145], ["N", 0.333, 0.995, 0.0121], ["N", 0.1674, 0.1619, 0.0129], ["N", 0.3325, 0.4975, 0.0151], ["N", 0.5058, 0.8331, 0.0145], ["N", 0.5008, 0.3289, 0.0139], ["N", 0.6668, 0.6622, 0.0145], ["N", 0.8401, 0.9953, 0.0152], ["N", 0.6684, 0.1646, 0.0126], ["N", 0.8375, 0.4968, 0.0137], ["N", 0.0032, 0.8287, 0.0136], ["N", 0.9982, 0.3282, 0.0167], ["Ga", 0.1676, 0.668, 0.057], ["Ga", 0.3331, 0.9986, 0.0556], ["Ga", 0.1667, 0.1632, 0.0573], ["Ga", 0.3351, 0.5019, 0.0583], ["Ga", 0.5014, 0.8344, 0.057], ["Ga", 0.5001, 0.3321, 0.0567], ["Ga", 0.6673, 0.6667, 0.0572], ["Ga", 0.8346, 0.999, 0.0574], ["Ga", 0.666, 0.1662, 0.0563], ["Ga", 0.8333, 0.4995, 0.0568], ["Ga", 0.0009, 0.8327, 0.0564], ["Ga", 0.9981, 0.3329, 0.059], ["N", 0.0, 0.5, 0.071], ["N", 0.1667, 0.8333, 0.071], ["N", 0.0, 0.0, 0.071], ["N", 0.1667, 0.3333, 0.071], ["N", 0.3333, 0.6667, 0.071], ["N", 0.3333, 0.1667, 0.071], ["N", 0.5, 0.5, 0.071], ["N", 0.6667, 0.8333, 0.071], ["N", 0.5, 0.0, 0.071], ["N", 0.6667, 0.3333, 0.071], ["N", 0.8333, 0.6667, 0.071], ["N", 0.8333, 0.1667, 0.071], ["Ga", 0.0, 0.5, 0.1139], ["Ga", 0.1667, 0.8333, 0.1139], ["Ga", 0.0, 0.0, 0.1139], ["Ga", 0.1667, 0.3333, 0.1139], ["Ga", 0.3333, 0.6667, 0.1139], ["Ga", 0.3333, 0.1667, 0.1139], ["Ga", 0.5, 0.5, 0.1139], ["Ga", 0.6667, 0.8333, 0.1139], ["Ga", 0.5, 0.0, 0.1139], ["Ga", 0.6667, 0.3333, 0.1139], ["Ga", 0.8333, 0.6667, 0.1139], ["Ga", 0.8333, 0.1667, 0.1139], ["N", 0.1667, 0.6667, 0.1279], ["N", 0.3333, 1.0, 0.1279], ["N", 0.1667, 0.1667, 0.1279], ["N", 0.3333, 0.5, 0.1279], ["N", 0.5, 0.8333, 0.1279], ["N", 0.5, 0.3333, 0.1279], ["N", 0.6667, 0.6667, 0.1279], ["N", 0.8333, 1.0, 0.1279], ["N", 0.6667, 0.1667, 0.1279], ["N", 0.8333, 0.5, 0.1279], ["N", 0.0, 0.8333, 0.1279], ["N", 1.0, 0.3333, 0.1279], ["Ga", 0.1667, 0.6667, 0.1708], ["Ga", 0.3333, 1.0, 0.1708], ["Ga", 0.1667, 0.1667, 0.1708], ["Ga", 0.3333, 0.5, 0.1708], ["Ga", 0.5, 0.8333, 0.1708], ["Ga", 0.5, 0.3333, 0.1708], ["Ga", 0.6667, 0.6667, 0.1708], ["Ga", 0.8333, 1.0, 0.1708], ["Ga", 0.6667, 0.1667, 0.1708], ["Ga", 0.8333, 0.5, 0.1708], ["Ga", 0.0, 0.8333, 0.1708], ["Ga", 1.0, 0.3333, 0.1708], ["N", 0.0, 0.5, 0.1848], ["N", 0.1667, 0.8333, 0.1848], ["N", 0.0, 0.0, 0.1848], ["N", 0.1667, 0.3333, 0.1848], ["N", 0.3333, 0.6667, 0.1848], ["N", 0.3333, 0.1667, 0.1848], ["N", 0.5, 0.5, 0.1848], ["N", 0.6667, 0.8333, 0.1848], ["N", 0.5, 0.0, 0.1848], ["N", 0.6667, 0.3333, 0.1848], ["N", 0.8333, 0.6667, 0.1848], ["N", 0.8333, 0.1667, 0.1848], ["Ga", 0.0, 0.5, 0.2277], ["Ga", 0.1667, 0.8333, 0.2277], ["Ga", 0.0, 0.0, 0.2277], ["Ga", 0.1667, 0.3333, 0.2277], ["Ga", 0.3333, 0.6667, 0.2277], ["Ga", 0.3333, 0.1667, 0.2277], ["Ga", 0.5, 0.5, 0.2277], ["Ga", 0.6667, 0.8333, 0.2277], ["Ga", 0.5, 0.0, 0.2277], ["Ga", 0.6667, 0.3333, 0.2277], ["Ga", 0.8333, 0.6667, 0.2277], ["Ga", 0.8333, 0.1667, 0.2277], ["N", 0.1667, 0.6667, 0.2418], ["N", 0.3333, 1.0, 0.2418], ["N", 0.1667, 0.1667, 0.2418], ["N", 0.3333, 0.5, 0.2418], ["N", 0.5, 0.8333, 0.2418], ["N", 0.5, 0.3333, 0.2418], ["N", 0.6667, 0.6667, 0.2418], ["N", 0.8333, 1.0, 0.2418], ["N", 0.6667, 0.1667, 0.2418], ["N", 0.8333, 0.5, 0.2418], ["N", 0.0, 0.8333, 0.2418], ["N", 1.0, 0.3333, 0.2418], ["H", 0.3333, 1.0, 0.2641], ["H", 0.1667, 0.1667, 0.2641], ["H", 0.3333, 0.5, 0.2641], ["H", 0.5, 0.8333, 0.2641], ["H", 0.6667, 0.6667, 0.2641], ["H", 0.6667, 0.1667, 0.2641], ["H", 0.8333, 0.5, 0.2641], ["H", 0.0, 0.8333, 0.2641], ["H", 1.0, 0.3333, 0.2641], ["O", 0.6788, 0.3554, 0.9579], ["Zr", 0.5172, 0.8741, 0.6801], ["O", 0.3548, 0.6767, 0.961], ["O", 0.4935, 0.9847, 0.8286], ["O", 0.2633, 0.5418, 0.7646], ["O", 0.1021, 0.5115, 0.8539], ["O", 0.4964, 0.3908, 0.9077], ["Zr", 0.4302, 0.2666, 0.7578], ["Pr", 0.348, 0.441, 0.8073], ["O", 0.669, 0.3332, 0.6577], ["Zr", 0.071, 0.3211, 0.873], ["Zr", 0.9653, 0.573, 0.7387], ["Pr", 0.7605, 0.6504, 0.8031], ["O", 0.0011, 0.9659, 0.9575], ["O", 0.6587, 0.0333, 0.706], ["O", 0.8798, 0.3083, 0.884], ["O", 0.5589, 0.6956, 0.9068], ["O", 0.1907, 0.8421, 0.8188], ["O", 0.5391, 0.4392, 0.784], ["O", 0.9081, 0.1769, 0.6543], ["O", 0.1951, 0.4799, 0.9091], ["Pr", 0.7559, 0.2931, 0.796], ["O", 0.8764, 0.6689, 0.7587], ["Zr", 0.3607, 0.0048, 0.8007], ["O", 0.2646, 0.1416, 0.8913], ["O", 0.5826, 0.5623, 0.8478], ["O", 0.984, 0.9453, 0.8014], ["Zr", 0.9677, 0.7633, 0.9261], ["Pr", 0.329, 0.4971, 0.689], ["O", 0.082, 0.3125, 0.8009], ["Pr", 0.3446, 0.0683, 0.6899], ["O", 0.7527, 0.0731, 0.8082], ["O", 0.835, 0.8304, 0.7136], ["O", 0.3264, 0.1628, 0.9579], ["O", 0.3218, 0.1358, 0.8239], ["O", 0.6654, 0.792, 0.7847], ["O", 0.3532, 0.7833, 0.9091], ["Pr", 0.3414, 0.0099, 0.922], ["Zr", 0.3211, 0.7295, 0.7418], ["Pr", 0.1379, 0.6128, 0.806], ["Pr", 0.1028, 0.9653, 0.8545], ["O", 0.4672, 0.303, 0.7151], ["O", 0.0201, 0.7183, 0.7046], ["O", 0.6941, 0.3096, 0.8433], ["O", 0.4827, 0.7273, 0.7151], ["O", 0.5264, 0.1352, 0.8906], ["O", 0.2735, 0.3889, 0.8588], ["O", 0.2881, 0.0462, 0.7588], ["Zr", 0.0882, 0.1685, 0.6719], ["O", 0.8007, 0.4282, 0.7149], ["O", 0.8201, 0.6554, 0.96], ["Pr", 0.4753, 0.2864, 0.8626], ["O", 0.4817, 0.4865, 0.9615], ["O", 0.6396, 0.8436, 0.6546], ["O", 0.9635, 0.4074, 0.7606], ["Pr", 0.8548, 0.3197, 0.9342], ["O", 0.8743, 0.7427, 0.8493], ["Pr", 0.0519, 0.9186, 0.7536], ["Zr", 0.5342, 0.8326, 0.9356], ["O", 0.1892, 0.359, 0.6525], ["O", 0.826, 0.6712, 0.6553], ["O", 0.5393, 0.1853, 0.7781], ["O", 0.6371, 0.8436, 0.8521], ["Zr", 0.557, 0.8518, 0.8113], ["O", 0.1537, 0.5679, 0.7126], ["O", 0.4476, 0.8663, 0.7731], ["Zr", 0.1475, 0.6765, 0.6767], ["O", 0.1207, 0.8512, 0.8964], ["O", 0.7731, 0.6034, 0.9026], ["O", 0.9889, 0.5806, 0.9161], ["O", 0.1143, 0.0269, 0.7018], ["O", 0.497, 0.5065, 0.6579], ["Zr", 0.1801, 0.6276, 0.9339], ["O", 0.1487, 0.8451, 0.6559], ["O", 0.9761, 0.98, 0.6509], ["O", 0.0236, 0.1977, 0.9123], ["Pr", 0.6642, 0.4981, 0.6883], ["O", 0.4847, 0.0116, 0.6559], ["Zr", 0.8777, 0.0172, 0.9325], ["O", 0.6994, 0.0017, 0.9133], ["Pr", 0.7174, 0.9139, 0.7404], ["O", 0.2609, 0.2904, 0.7641], ["O", 0.2754, 0.1709, 0.6555], ["Pr", 0.2749, 0.2991, 0.9274], ["O", 0.1504, 0.7296, 0.7593], ["Pr", 0.8913, 0.5211, 0.8647], ["Zr", 0.947, 0.1038, 0.8062], ["O", 0.4999, 0.9793, 0.9578], ["O", 0.8729, 0.1598, 0.963], ["Pr", 0.6763, 0.0922, 0.8664], ["O", 0.0009, 0.5049, 0.6562], ["O", 0.6952, 0.8542, 0.961], ["O", 0.8815, 0.8749, 0.9036], ["O", 0.9881, 0.1331, 0.8504], ["Pr", 0.8056, 0.2641, 0.6843], ["Zr", 0.638, 0.4974, 0.9378], ["Zr", 0.0987, 0.3277, 0.7535], ["O", 0.3807, 0.6656, 0.8212], ["Pr", 0.3721, 0.6309, 0.8729], ["O", 0.9451, 0.1109, 0.7584], ["Zr", 0.712, 0.7244, 0.8749], ["Zr", 0.9572, 0.8364, 0.6807], ["O", 0.1463, 0.7927, 0.9561], ["O", 0.3272, 0.6821, 0.6576], ["O", 0.8984, 0.5323, 0.812], ["O", 0.108, 0.2867, 0.7088], ["O", 0.3269, 0.8475, 0.7041], ["O", 0.047, 0.4766, 0.9637]]}, "structure_after_r2scan": {"lattice_angstrom": [[9.567, 5.524, 0.0], [-9.567, 5.524, 0.0], [0.0, 0.0, 45.617]], "sites_fractional": [["Ga", 0.9975, 0.5016, 0.6154], ["Ga", 0.1659, 0.8401, 0.6149], ["Ga", 0.9949, 0.9971, 0.611], ["Ga", 0.1702, 0.3434, 0.6126], ["Ga", 0.3344, 0.6717, 0.6155], ["Ga", 0.3254, 0.1719, 0.6164], ["Ga", 0.5002, 0.504, 0.618], ["Ga", 0.6641, 0.8356, 0.6156], ["Ga", 0.5005, 0.0071, 0.616], ["Ga", 0.6648, 0.3342, 0.616], ["Ga", 0.8308, 0.6678, 0.6146], ["Ga", 0.8468, 0.1678, 0.6154], ["N", 0.1667, 0.6712, 0.6019], ["N", 0.3333, 0.0076, 0.6019], ["N", 0.1615, 0.1699, 0.5999], ["N", 0.3391, 0.5089, 0.601], ["N", 0.4973, 0.8387, 0.6013], ["N", 0.4973, 0.3352, 0.6025], ["N", 0.6644, 0.6688, 0.6016], ["N", 0.829, 0.9983, 0.5997], ["N", 0.6741, 0.1701, 0.6029], ["N", 0.8307, 0.5007, 0.6013], ["N", 0.9984, 0.8319, 0.5998], ["N", 0.0021, 0.3397, 0.6001], ["Ga", 0.1669, 0.6672, 0.5587], ["Ga", 0.3335, 0.0013, 0.5588], ["Ga", 0.1668, 0.1674, 0.5576], ["Ga", 0.3354, 0.5021, 0.5583], ["Ga", 0.4995, 0.8341, 0.5586], ["Ga", 0.4996, 0.3339, 0.5592], ["Ga", 0.6659, 0.6668, 0.5588], ["Ga", 0.8318, 0.9996, 0.5575], ["Ga", 0.668, 0.1671, 0.5592], ["Ga", 0.833, 0.4999, 0.5585], ["Ga", 0.9997, 0.8322, 0.5575], ["Ga", 0.9999, 0.3342, 0.5578], ["N", 0.0, 0.5, 0.5441], ["N", 0.1667, 0.8333, 0.5441], ["N", 0.0, 0.0, 0.5441], ["N", 0.1667, 0.3333, 0.5441], ["N", 0.3333, 0.6667, 0.5441], ["N", 0.3333, 0.1667, 0.5441], ["N", 0.5, 0.5, 0.5441], ["N", 0.6667, 0.8333, 0.5441], ["N", 0.5, 0.0, 0.5441], ["N", 0.6667, 0.3333, 0.5441], ["N", 0.8333, 0.6667, 0.5441], ["N", 0.8333, 0.1667, 0.5441], ["Ga", 0.0, 0.5, 0.5012], ["Ga", 0.1667, 0.8333, 0.5012], ["Ga", 0.0, 0.0, 0.5012], ["Ga", 0.1667, 0.3333, 0.5012], ["Ga", 0.3333, 0.6667, 0.5012], ["Ga", 0.3333, 0.1667, 0.5012], ["Ga", 0.5, 0.5, 0.5012], ["Ga", 0.6667, 0.8333, 0.5012], ["Ga", 0.5, 0.0, 0.5012], ["Ga", 0.6667, 0.3333, 0.5012], ["Ga", 0.8333, 0.6667, 0.5012], ["Ga", 0.8333, 0.1667, 0.5012], ["N", 0.1667, 0.6667, 0.4872], ["N", 0.3333, 1.0, 0.4872], ["N", 0.1667, 0.1667, 0.4872], ["N", 0.3333, 0.5, 0.4872], ["N", 0.5, 0.8333, 0.4872], ["N", 0.5, 0.3333, 0.4872], ["N", 0.6667, 0.6667, 0.4872], ["N", 0.8333, 1.0, 0.4872], ["N", 0.6667, 0.1667, 0.4872], ["N", 0.8333, 0.5, 0.4872], ["N", 0.0, 0.8333, 0.4872], ["N", 1.0, 0.3333, 0.4872], ["Ga", 0.1667, 0.6667, 0.4443], ["Ga", 0.3333, 1.0, 0.4443], ["Ga", 0.1667, 0.1667, 0.4443], ["Ga", 0.3333, 0.5, 0.4443], ["Ga", 0.5, 0.8333, 0.4443], ["Ga", 0.5, 0.3333, 0.4443], ["Ga", 0.6667, 0.6667, 0.4443], ["Ga", 0.8333, 1.0, 0.4443], ["Ga", 0.6667, 0.1667, 0.4443], ["Ga", 0.8333, 0.5, 0.4443], ["Ga", 0.0, 0.8333, 0.4443], ["Ga", 1.0, 0.3333, 0.4443], ["N", 0.0, 0.5, 0.4302], ["N", 0.1667, 0.8333, 0.4302], ["N", 0.0, 0.0, 0.4302], ["N", 0.1667, 0.3333, 0.4302], ["N", 0.3333, 0.6667, 0.4302], ["N", 0.3333, 0.1667, 0.4302], ["N", 0.5, 0.5, 0.4302], ["N", 0.6667, 0.8333, 0.4302], ["N", 0.5, 0.0, 0.4302], ["N", 0.6667, 0.3333, 0.4302], ["N", 0.8333, 0.6667, 0.4302], ["N", 0.8333, 0.1667, 0.4302], ["Ga", 0.0, 0.5, 0.3873], ["Ga", 0.1667, 0.8333, 0.3873], ["Ga", 0.0, 0.0, 0.3873], ["Ga", 0.1667, 0.3333, 0.3873], ["Ga", 0.3333, 0.6667, 0.3873], ["Ga", 0.3333, 0.1667, 0.3873], ["Ga", 0.5, 0.5, 0.3873], ["Ga", 0.6667, 0.8333, 0.3873], ["Ga", 0.5, 0.0, 0.3873], ["Ga", 0.6667, 0.3333, 0.3873], ["Ga", 0.8333, 0.6667, 0.3873], ["Ga", 0.8333, 0.1667, 0.3873], ["N", 0.1667, 0.6667, 0.3733], ["N", 0.3333, 1.0, 0.3733], ["N", 0.1667, 0.1667, 0.3733], ["N", 0.3333, 0.5, 0.3733], ["N", 0.5, 0.8333, 0.3733], ["N", 0.5, 0.3333, 0.3733], ["N", 0.6667, 0.6667, 0.3733], ["N", 0.8333, 1.0, 0.3733], ["N", 0.6667, 0.1667, 0.3733], ["N", 0.8333, 0.5, 0.3733], ["N", 0.0, 0.8333, 0.3733], ["N", 1.0, 0.3333, 0.3733], ["H", 0.3333, 1.0, 0.3509], ["H", 0.1667, 0.1667, 0.3509], ["H", 0.3333, 0.5, 0.3509], ["H", 0.5, 0.8333, 0.3509], ["H", 0.6667, 0.6667, 0.3509], ["H", 0.6667, 0.1667, 0.3509], ["H", 0.8333, 0.5, 0.3509], ["H", 0.0, 0.8333, 0.3509], ["H", 1.0, 0.3333, 0.3509], ["Ga", 0.0071, 0.4974, 0.0011], ["Ga", 0.1642, 0.8259, 0.9965], ["Ga", 0.0001, 0.9917, 0.9981], ["Ga", 0.1629, 0.3304, 0.0082], ["Ga", 0.3375, 0.6676, 0.0005], ["Ga", 0.335, 0.1627, 0.9972], ["Ga", 0.4967, 0.4953, 0.001], ["Ga", 0.6716, 0.832, 0.0007], ["Ga", 0.4995, 0.9951, 0.9974], ["Ga", 0.6678, 0.333, 0.9982], ["Ga", 0.8329, 0.6635, 0.9996], ["Ga", 0.8349, 0.1586, 0.0015], ["N", 0.1704, 0.6669, 0.0142], ["N", 0.3311, 0.9943, 0.012], ["N", 0.1667, 0.1628, 0.0129], ["N", 0.3317, 0.4979, 0.015], ["N", 0.5044, 0.8332, 0.0143], ["N", 0.5002, 0.3283, 0.0135], ["N", 0.6653, 0.6618, 0.0143], ["N", 0.8385, 0.9952, 0.0151], ["N", 0.6669, 0.1646, 0.0123], ["N", 0.837, 0.4972, 0.0131], ["N", 0.0017, 0.8283, 0.0133], ["N", 0.9966, 0.3281, 0.0166], ["Ga", 0.1674, 0.668, 0.0566], ["Ga", 0.3328, 0.9983, 0.0553], ["Ga", 0.1666, 0.1636, 0.0569], ["Ga", 0.3349, 0.5019, 0.058], ["Ga", 0.5011, 0.8344, 0.0566], ["Ga", 0.5001, 0.3319, 0.0563], ["Ga", 0.6671, 0.6667, 0.0568], ["Ga", 0.8343, 0.9991, 0.0571], ["Ga", 0.6657, 0.1662, 0.0558], ["Ga", 0.8333, 0.4996, 0.0563], ["Ga", 0.0007, 0.8324, 0.0561], ["Ga", 0.9979, 0.3329, 0.0587], ["N", 0.0, 0.5, 0.071], ["N", 0.1667, 0.8333, 0.071], ["N", 0.0, 0.0, 0.071], ["N", 0.1667, 0.3333, 0.071], ["N", 0.3333, 0.6667, 0.071], ["N", 0.3333, 0.1667, 0.071], ["N", 0.5, 0.5, 0.071], ["N", 0.6667, 0.8333, 0.071], ["N", 0.5, 0.0, 0.071], ["N", 0.6667, 0.3333, 0.071], ["N", 0.8333, 0.6667, 0.071], ["N", 0.8333, 0.1667, 0.071], ["Ga", 0.0, 0.5, 0.1139], ["Ga", 0.1667, 0.8333, 0.1139], ["Ga", 0.0, 0.0, 0.1139], ["Ga", 0.1667, 0.3333, 0.1139], ["Ga", 0.3333, 0.6667, 0.1139], ["Ga", 0.3333, 0.1667, 0.1139], ["Ga", 0.5, 0.5, 0.1139], ["Ga", 0.6667, 0.8333, 0.1139], ["Ga", 0.5, 0.0, 0.1139], ["Ga", 0.6667, 0.3333, 0.1139], ["Ga", 0.8333, 0.6667, 0.1139], ["Ga", 0.8333, 0.1667, 0.1139], ["N", 0.1667, 0.6667, 0.1279], ["N", 0.3333, 1.0, 0.1279], ["N", 0.1667, 0.1667, 0.1279], ["N", 0.3333, 0.5, 0.1279], ["N", 0.5, 0.8333, 0.1279], ["N", 0.5, 0.3333, 0.1279], ["N", 0.6667, 0.6667, 0.1279], ["N", 0.8333, 1.0, 0.1279], ["N", 0.6667, 0.1667, 0.1279], ["N", 0.8333, 0.5, 0.1279], ["N", 0.0, 0.8333, 0.1279], ["N", 1.0, 0.3333, 0.1279], ["Ga", 0.1667, 0.6667, 0.1708], ["Ga", 0.3333, 1.0, 0.1708], ["Ga", 0.1667, 0.1667, 0.1708], ["Ga", 0.3333, 0.5, 0.1708], ["Ga", 0.5, 0.8333, 0.1708], ["Ga", 0.5, 0.3333, 0.1708], ["Ga", 0.6667, 0.6667, 0.1708], ["Ga", 0.8333, 1.0, 0.1708], ["Ga", 0.6667, 0.1667, 0.1708], ["Ga", 0.8333, 0.5, 0.1708], ["Ga", 0.0, 0.8333, 0.1708], ["Ga", 1.0, 0.3333, 0.1708], ["N", 0.0, 0.5, 0.1848], ["N", 0.1667, 0.8333, 0.1848], ["N", 0.0, 0.0, 0.1848], ["N", 0.1667, 0.3333, 0.1848], ["N", 0.3333, 0.6667, 0.1848], ["N", 0.3333, 0.1667, 0.1848], ["N", 0.5, 0.5, 0.1848], ["N", 0.6667, 0.8333, 0.1848], ["N", 0.5, 0.0, 0.1848], ["N", 0.6667, 0.3333, 0.1848], ["N", 0.8333, 0.6667, 0.1848], ["N", 0.8333, 0.1667, 0.1848], ["Ga", 0.0, 0.5, 0.2277], ["Ga", 0.1667, 0.8333, 0.2277], ["Ga", 0.0, 0.0, 0.2277], ["Ga", 0.1667, 0.3333, 0.2277], ["Ga", 0.3333, 0.6667, 0.2277], ["Ga", 0.3333, 0.1667, 0.2277], ["Ga", 0.5, 0.5, 0.2277], ["Ga", 0.6667, 0.8333, 0.2277], ["Ga", 0.5, 0.0, 0.2277], ["Ga", 0.6667, 0.3333, 0.2277], ["Ga", 0.8333, 0.6667, 0.2277], ["Ga", 0.8333, 0.1667, 0.2277], ["N", 0.1667, 0.6667, 0.2418], ["N", 0.3333, 1.0, 0.2418], ["N", 0.1667, 0.1667, 0.2418], ["N", 0.3333, 0.5, 0.2418], ["N", 0.5, 0.8333, 0.2418], ["N", 0.5, 0.3333, 0.2418], ["N", 0.6667, 0.6667, 0.2418], ["N", 0.8333, 1.0, 0.2418], ["N", 0.6667, 0.1667, 0.2418], ["N", 0.8333, 0.5, 0.2418], ["N", 0.0, 0.8333, 0.2418], ["N", 1.0, 0.3333, 0.2418], ["H", 0.3333, 1.0, 0.2641], ["H", 0.1667, 0.1667, 0.2641], ["H", 0.3333, 0.5, 0.2641], ["H", 0.5, 0.8333, 0.2641], ["H", 0.6667, 0.6667, 0.2641], ["H", 0.6667, 0.1667, 0.2641], ["H", 0.8333, 0.5, 0.2641], ["H", 0.0, 0.8333, 0.2641], ["H", 1.0, 0.3333, 0.2641], ["O", 0.6803, 0.3584, 0.9568], ["Zr", 0.5169, 0.8704, 0.6809], ["O", 0.353, 0.6764, 0.9606], ["O", 0.4966, 0.9951, 0.8282], ["O", 0.261, 0.5505, 0.7668], ["O", 0.0991, 0.5039, 0.8526], ["O", 0.4913, 0.3958, 0.9068], ["Zr", 0.4388, 0.2767, 0.7577], ["Pr", 0.3505, 0.4481, 0.8066], ["O", 0.6651, 0.3312, 0.6567], ["Zr", 0.0725, 0.3174, 0.872], ["Zr", 0.9619, 0.5622, 0.7387], ["Pr", 0.7619, 0.6539, 0.8032], ["O", 0.9986, 0.9695, 0.9579], ["O", 0.6573, 0.0288, 0.707], ["O", 0.8789, 0.3032, 0.8831], ["O", 0.5631, 0.6942, 0.9078], ["O", 0.1911, 0.851, 0.8168], ["O", 0.5453, 0.447, 0.7845], ["O", 0.9108, 0.1784, 0.6544], ["O", 0.1963, 0.4752, 0.9085], ["Pr", 0.7587, 0.2963, 0.7982], ["O", 0.8672, 0.6511, 0.758], ["Zr", 0.3655, 0.0143, 0.7997], ["O", 0.2591, 0.1362, 0.8909], ["O", 0.5791, 0.5677, 0.8478], ["O", 0.9758, 0.9363, 0.7974], ["Zr", 0.965, 0.7585, 0.9253], ["Pr", 0.3316, 0.4973, 0.6901], ["O", 0.093, 0.3023, 0.8], ["Pr", 0.349, 0.0713, 0.6916], ["O", 0.7589, 0.084, 0.8109], ["O", 0.8433, 0.8291, 0.7143], ["O", 0.3206, 0.1553, 0.9575], ["O", 0.3219, 0.1432, 0.8228], ["O", 0.6658, 0.8006, 0.7858], ["O", 0.352, 0.7797, 0.9082], ["Pr", 0.3341, 0.004, 0.9213], ["Zr", 0.3222, 0.7317, 0.7427], ["Pr", 0.141, 0.6222, 0.8064], ["Pr", 0.1046, 0.9671, 0.8535], ["O", 0.4762, 0.3076, 0.7145], ["O", 0.0156, 0.7095, 0.7043], ["O", 0.6911, 0.3152, 0.8448], ["O", 0.4844, 0.7269, 0.7161], ["O", 0.519, 0.1335, 0.891], ["O", 0.275, 0.3847, 0.8578], ["O", 0.2956, 0.0564, 0.7576], ["Zr", 0.0932, 0.1706, 0.6724], ["O", 0.806, 0.4184, 0.7136], ["O", 0.8153, 0.6563, 0.9595], ["Pr", 0.4702, 0.2846, 0.8626], ["O", 0.4753, 0.4798, 0.9613], ["O", 0.6426, 0.8471, 0.6548], ["O", 0.9675, 0.4114, 0.7638], ["Pr", 0.8561, 0.322, 0.9333], ["O", 0.8747, 0.7505, 0.8488], ["Pr", 0.0562, 0.8997, 0.7528], ["Zr", 0.533, 0.8341, 0.9348], ["O", 0.1935, 0.358, 0.6526], ["O", 0.8289, 0.6731, 0.6551], ["O", 0.546, 0.1929, 0.778], ["O", 0.6309, 0.8469, 0.8535], ["Zr", 0.5541, 0.8562, 0.8125], ["O", 0.1591, 0.5661, 0.7129], ["O", 0.4394, 0.8679, 0.7745], ["Zr", 0.1482, 0.6734, 0.6773], ["O", 0.1168, 0.8456, 0.8958], ["O", 0.7734, 0.6014, 0.9016], ["O", 0.9869, 0.5744, 0.9161], ["O", 0.1189, 0.0215, 0.7022], ["O", 0.5016, 0.5079, 0.6585], ["Zr", 0.1812, 0.6245, 0.9327], ["O", 0.1519, 0.8429, 0.6559], ["O", 0.9795, 0.9815, 0.6513], ["O", 0.024, 0.1949, 0.9115], ["Pr", 0.672, 0.4973, 0.6877], ["O", 0.4961, 0.0187, 0.6569], ["Zr", 0.8767, 0.0176, 0.9322], ["O", 0.6977, 0.0034, 0.9132], ["Pr", 0.7238, 0.9113, 0.7405], ["O", 0.2757, 0.3121, 0.761], ["O", 0.2778, 0.1675, 0.6557], ["Pr", 0.2706, 0.292, 0.9266], ["O", 0.1472, 0.7336, 0.7577], ["Pr", 0.8904, 0.5168, 0.8647], ["Zr", 0.9463, 0.0983, 0.8054], ["O", 0.4925, 0.9766, 0.9574], ["O", 0.8719, 0.1619, 0.9627], ["Pr", 0.6719, 0.0935, 0.867], ["O", 0.0033, 0.5063, 0.6558], ["O", 0.6912, 0.8551, 0.9609], ["O", 0.8793, 0.8725, 0.9042], ["O", 0.9991, 0.1271, 0.8491], ["Pr", 0.7847, 0.2454, 0.6829], ["Zr", 0.6329, 0.4992, 0.9367], ["Zr", 0.0992, 0.328, 0.754], ["O", 0.3798, 0.6698, 0.8223], ["Pr", 0.3787, 0.6222, 0.873], ["O", 0.9355, 0.1185, 0.7578], ["Zr", 0.7142, 0.7287, 0.8747], ["Zr", 0.9626, 0.8368, 0.6807], ["O", 0.1426, 0.7901, 0.9556], ["O", 0.3302, 0.6806, 0.6578], ["O", 0.8999, 0.5379, 0.8131], ["O", 0.1198, 0.2883, 0.7092], ["O", 0.3278, 0.8471, 0.7039], ["O", 0.0498, 0.4737, 0.9633]]}, "definitions": "The barrier for holes is the channel's valence edge less the insulator's, and that for electrons is the insulator's conduction edge less the channel's. By our own rule, the glass's valence edge passes over one filled level for every 20 anions, which in oxides usually puts it 0.2 to 0.7 eV under the highest, and with nitrogen can put it further. Its conduction edge passes over up to as many empty levels that are spread over fewer than ten atoms.", "run_times": ["r²SCAN and HSE06 on the channel's crystal in our DFT code (4 atoms): 11 s on 16 vCPUs (Intel Xeon).", "melt, quench and vibrations of the glass with PET-MAD, 6 runs (99 atoms): 1,091 to 2,233 s each on 4 vCPUs (AMD EPYC, Intel Xeon).", "r²SCAN relaxation of the glass in our DFT code, 6 runs (99 atoms): 152 to 2,165 s each on 16 vCPUs (AMD EPYC, Intel Xeon).", "levels of the glass in our DFT code, once with HSE06 and twice with dielectric-dependent PBE0, 6 runs (99 atoms): 219 to 411 s each on 16 vCPUs (AMD EPYC, Intel Xeon).", "melt and quench of the insulator on the channel with PET-MAD, 10 runs (276 atoms): 781 to 1,688 s each on 16 vCPUs (AMD EPYC, Intel Xeon).", "r²SCAN relaxation of the stack in our DFT code, 10 runs (366 atoms): 425 to 1,425 s each on 16 vCPUs (Intel Xeon)."]}